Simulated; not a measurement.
{"formula": "MgCN2", "space_group": "R-3m", "property": "elastic stiffness", "method": {"name": "r²SCAN, from the stresses under strains of about 1% with the atoms relaxed, at 0 K", "program": "dft", "known_error": "In our tests of r²SCAN on semiconductors and insulators without moments, the bulk modulus was typically 6% from the measured one (167 crystals), and the shear modulus 4%, mostly too high (57)."}, "notes": ["The constants are the independent ones, in Voigt's notation, with x along a and y in the plane of a and b.", "The first three moduli are a polycrystal's, as Hill's means of Reuss's and Voigt's bounds, and they give the sound speeds and the Debye temperature. The hydrostatic bulk modulus is a single crystal's, in the limit of zero pressure. The minimum conductivity is Cahill's estimate of what vibrations alone would carry in the same solid fully disordered, at high temperature, and isn't the crystal's.", "An elastically stable crystal can still have unstable vibrations.", "The remaining notes are on the crystal's structure and ground state.", "The gap in r²SCAN is typically 20 to 30% too narrow, by our tests."], "caution": "Some of these results are doubtful; see the notes after them.", "values": {"bulk_modulus_GPa": 106, "shear_modulus_GPa": 30.7, "young_modulus_GPa": 83.9, "poisson_ratio": 0.37, "elastically_stable": true, "elastic_constants_GPa": {"C11": 156, "C12": 46.0, "C13": 58.7, "C33": 402, "C44": 5.5, "C14": -4.4}, "density_g_per_cm3": 2.46, "hydrostatic_bulk_modulus_GPa": 96.3, "bulk_modulus_bounds_GPa": [96.3, 116], "shear_modulus_bounds_GPa": [11.4, 49.9], "universal_anisotropy_index": 17, "bulk_over_shear_modulus": 3.46, "young_moduli_along_x_y_z_GPa": [132, 132, 367], "linear_compressibilities_along_x_y_z_per_TPa": [4.62, 4.62, 1.14], "longitudinal_sound_speed_km_per_s": 7.73, "transverse_sound_speed_km_per_s": 3.53, "mean_sound_speed_km_per_s": 3.98, "debye_temperature_K": 535, "minimum_lattice_thermal_conductivity_W_per_m_K": 1.7}, "structure": {"cell": {"a": 3.264, "c": 14.125}, "sites": [["Mg", "3a", 0, 0, 0], ["C", "3b", 0, 0, 0.5], ["N", "6c", 0, 0, 0.4134]], "relaxed_in": "r²SCAN", "starting_structure": "a calculated one from the Materials Project"}, "ground_state": {"method": "r²SCAN", "program": "dft", "energy_above_hull_meV_per_atom": 0, "magnetic_order": "none"}, "notes_on_the_results": {"notes": ["The crystal is so anisotropic that its polycrystal's shear modulus, and what follows from that, is only a rough guide.", "The remaining notes are on the crystal's structure and ground state.", "Learned potentials relaxed some other structures of this formula and put them higher, and DFT didn't calculate them, so one may still be lower."]}, "run_times": {"this_property": ["r²SCAN relaxation in a fixed cell for the elastic constants, 5 runs (4 atoms, 392 k-points): from 2 s (1 step) to 18 s (5 steps) on 4 vCPUs (AMD EPYC), summing to 45 s."]}}